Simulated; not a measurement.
{"formula": "Cs3Sc2NpS6", "space_group": "C2/m", "property": "band gap", "method": {"name": "HSE06, without phonons or spin–orbit coupling", "program": "dft", "known_error": "We have no test on such magnets, and in our tests on four magnetic dioxides of actinides HSE06 missed the measured gap by 0.3 eV on average."}, "notes": ["Whether the gap is direct is judged in the zone of the magnetic cell, which is twice as large as the crystal's primitive cell and folds its bands.", "HSE06 with spin–orbit coupling isn't set up here for magnets.", "Spin–orbit coupling, which is left out, splits a partly filled f shell, and may change this gap markedly.", "The remaining notes are on the crystal's structure and ground state.", "A partly filled 5f shell has several states in r²SCAN, and a calculation can end in one that is up to 0.1 eV per atom above the lowest, with another gap and another ranking of the magnetic orders.", "The ground state's moments on neptunium are the spins alone, without the orbital moments that spin–orbit coupling brings. The real moments on neptunium, and their order, may be quite different, or they may vanish.", "r²SCAN puts the filled 5f levels of neptunium too high and the empty ones too low, so the real gap may be much wider than r²SCAN's.", "r²SCAN+rVV10 can choose the wrong magnetic order, or give one to a crystal that really has none."], "values": {"band_gap_eV": 1.58, "gap_type": "indirect, but nearly direct", "least_direct_gap_eV": 1.6, "band_gap_with_spin_orbit_eV": null}, "structure": {"cell": {"a": 6.869, "b": 11.893, "c": 8.286, "beta": 106.05}, "sites": [["Cs", "2a", 0, 0, 0], ["Cs", "4g", 0, 0.3356, 0], ["Sc", "4h", 0, 0.1668, 0.5], ["Np", "2d", 0, 0.5, 0.5], ["S", "4i", 0.2071, 0, 0.6767], ["S", "8j", 0.2352, 0.324, 0.6779]], "relaxed_in": "r²SCAN+rVV10", "starting_structure": "a calculated one from the Alexandria database"}, "ground_state": {"method": "r²SCAN+rVV10", "program": "dft", "energy_above_hull_meV_per_atom": 14, "band_gap_eV": 0.7, "magnetic_order": "antiferromagnetic"}, "run_times": {"this_property": ["HSE06 single point with band energies, 2 runs (24 atoms, 12 k-points, bands at 6 k-points, spin-polarised): 19 min each on 32 vCPUs (Intel Xeon).", "PBEsol+U single point, 2 runs (24 atoms, 6 k-points, spin-polarised): 34 to 89 s each on 4 vCPUs (Intel Xeon).", "PBEsol+U single point (24 atoms, 6 k-points, spin-polarised): 13 min on 16 vCPUs (Intel Xeon).", "PBEsol+U search for the lowest filling of the orbitals (24 atoms, 6 k-points, spin-polarised, light settings): 4.9 min on 4 vCPUs (Intel Xeon).", "Together these used 24 vCPU-hours."]}}